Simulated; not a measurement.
{"property": "core-level binding energies and their shifts (XPS)", "surface": "bare TiN(100)", "species": "TiCl4 (titanium tetrachloride), adsorbed whole. Its Ti is bonded to 1 N of the surface; 4 of its Cl are each bonded to 1 Ti of the surface.", "structure_from": "r²SCAN+rVV10 in our DFT code relaxed it, after a search with a learned potential. It's the lowest structure found in which the adsorbate stays whole, and its reactions, which may lead lower, weren't searched for. In that functional it lies at -4.39 eV from the clean slab and the free adsorbate.", "series": ["Core levels after adsorption of compounds of Ti on bare TiN(100), changing the ligands", "Core levels after adsorption of the compounds MCl4 on bare TiN(100), changing the central atom M", "Core levels after adsorption of TiCl4 on the bare (100) faces of cubic nitrides and carbides, changing the compound", "Core levels after adsorption of TiCl4 on the metals, nitrides and oxides that meet in selective deposition, changing the surface"], "slab": "The slab was cut from the bulk crystal, with 4 atomic layers. The lowest 2 are held at the bulk's places. Here its cell has 53 Ti, 52 N and 4 Cl in all, on 1.16 nm², which makes 0.86 of the added species per nm².", "definition": "A binding energy is the energy that takes one electron out of that atom's core shell, with the other electrons relaxed and the nuclei held, as in the main line of an X-ray photoelectron spectrum (XPS). It counts from the Fermi level. For a shift from a gas, the clean face's work function is added. A shift is this line less the other, so that a positive one is a higher binding energy. Its initial-state part is the change in the depth of the shell's Kohn–Sham level without a hole, and its final-state part is the rest, which is negative where the hole is better screened. Satellites, multiplets and vibrations are left out.", "method": "Plane-wave PAW DFT in VASP 6.6.1, in r²SCAN, RPBE and PBEsol, all on that one structure, with a cutoff of 450 eV, real-space projectors, Gaussian smearing of 0.15 eV, a Γ-centred 3×3 mesh, and the Coulomb kernel cut off across the vacuum. The PAW files are Ti_sv, N_GW and Cl_GW. Each energy is the difference of two self-consistent total energies, with and without the hole (ΔSCF). The hole is spherical and has no spin, and the rest of the core is frozen. The runs have no spin. The electron goes to the Fermi level. Our own classical correction, for a charge and its mirror image with the calculated dipole, takes out the repulsion of the hole's periodic images. Charges are Bader's, from critic2, and count the hole's own. They're only a rough guide to a shift, since a hole makes its atom's basin swell, and the border between two atoms of one element moves easily. So a species' gain of Bader electrons overstates what the hole draws from the slab, most of all where its atom is bonded to the surface. A bond here is a distance within about 0.4 Å of the sum of two covalent radii.", "scale": "The calculation gives only differences, so each functional is made to match one measured line of each element, which no shift depends on: Ti 2p3/2 at 453.8 eV from the Fermi level in titanium (as given by the X-Ray Data Booklet); Cl 2p3/2 at 207.39 eV in HCl gas (as given by Beach, 1985); N 1s at 405.52 eV in NH3 gas (as given by Jana and Herbert, 2023).", "known_errors": "Our lab check was on faces of metals, clean and with atoms or small molecules. r²SCAN missed 19 measured shifts of the substrate's own top atoms by 0.07 eV on average, or 20% of their mean size (RPBE by 0.06 eV and PBEsol by 0.06 eV), and by 0.1 at most, and had the right sign in 15 of the 15 of 0.2 eV or more. It missed 34 binding energies by 0.20 eV on average, or 0.05% (RPBE by 0.26 eV and PBEsol by 0.27 eV), and by 0.7 at most. In a change of those from one species or surface to another it missed by 0.29 eV, or 23% of the changes' mean size. That met our own marks. It had no case like this one, with such a species on this sort of substrate, so these values' errors may be larger. A transition metal's own line in a compound is less sure: r²SCAN missed 6 measured shifts of Ti, Cr, Fe and Co between gases by 0.45 eV on average, or 18% (HSE06 by 0.30 eV). The scale of Ti is set in a metallic crystal, and carries over to other materials less well. On such scales r²SCAN's binding energies of gases were off from measurements by -0.1 to +0.1 eV for Sn, -1.2 to -0.3 eV for Ti, -1.1 to -0.3 eV for Cr, +0.3 to +0.4 eV for Fe and +0.2 to +0.9 eV for Co (at most 0.3%), and no other element was tested. A distance between such a line and another element's has that error too, and shifts between like compounds should be surer. On the molecules by which we chose the PAW files, r²SCAN's shifts differed on average from those of all-electron PySCF, whose whole core relaxes, by 0.09 eV for Ti (3%; 3 molecules; 0.10 eV in the final-state part alone), 0.09 eV for Cl (3%; 7 molecules; 0.03 eV in the final-state part alone) and 0.04 eV for N (1%; 8 molecules; 0.02 eV in the final-state part alone). In tests on Al, Cu or Ru, a line moved by 0.02 eV on average and 0.07 at most with the holes twice as far apart, at the same coverage (6 holes, in PBEsol); by 0.01 eV on average and 0.02 at most with a finer k-mesh (6 holes, in PBEsol); by 0.04 eV on average and 0.14 at most with a cutoff of 600 eV and exact projectors (6 holes, in r²SCAN). At the top of a tall species the holes' distance moved one by 0.11 eV. No thicker slab of a metal was tested. No shift of a surface species from a free molecule was checked against measurements, and such a one also has the error of the face's vacuum level. The lines are for this coverage, and include the field of the species in the other cells. In three PBEsol tests outside metals, a quarter of the coverage moved a line by 0.14 to 0.37 eV, or 14 to 27% of the species' change to the vacuum level. A line also depends on its structure: bonds 0.02 Å shorter moved one molecule's Hf 4f by 0.22 eV.", "substrate": {"about": "Its own lines are of a hole in a supercell of 128 atoms of the bulk crystal, at the slab's calculated lattice. The scales' crystals have lattices of their own, so even a pure metal's line can differ a little from the one that sets its scale.", "binding_energy_eV": {"Ti 2p3/2": {"r²SCAN": 454.73, "RPBE": 454.75, "PBEsol": 454.76}, "N 1s": {"r²SCAN": 397.22, "RPBE": 397.22, "PBEsol": 397.43}}, "clean_face's_work_function_eV": {"r²SCAN": 2.71, "RPBE": 2.63, "PBEsol": 2.91}, "work_function_with_the_species_in_r²SCAN_eV": 3.95}, "lines": [{"line": "Ti 2p3/2", "atom": "Ti1", "which_is": "Ti in TiCl4, bonded to 4 Cl, and to N of the surface", "atoms_like_it_with_itself": 1, "bond_lengths_ang": {"Cl": [2.38, 2.38, 2.38, 2.38], "surface N": [1.95]}, "height_over_the_clean_face's_outermost_heavy_atom_ang": 2.0, "doubt": "So cases with and without spin compare poorly.", "binding_energy_eV": {"RPBE": 454.83}, "shifts": [{"from": "the substrate's own line", "eV": {"RPBE": 0.07, "PBEsol": 0.08}, "initial-state_part_in_r²SCAN_eV": 0.44, "final-state_part_in_r²SCAN_eV": -0.33}, {"from": "free TiCl4's Ti bonded to 4 Cl", "eV": {"RPBE": -7.14, "PBEsol": -6.81}, "initial-state_part_in_r²SCAN_eV": -3.48, "final-state_part_in_r²SCAN_eV": -3.93}], "in_r²SCAN": {"bader_charge_without_and_with_the_hole_e": [1.76, 1.4], "species'_gain_of_bader_electrons_with_the_hole": 1.28, "correction_for_the_hole's_images_already_included_eV": -0.01}}, {"line": "Cl 2p3/2", "atom": "Cl2", "which_is": "Cl in TiCl4, bonded to Ti, and to Ti of the surface", "atoms_like_it_with_itself": 4, "bond_lengths_ang": {"Ti": [2.38], "surface Ti": [2.5]}, "height_over_the_clean_face's_outermost_heavy_atom_ang": 2.5, "binding_energy_eV": {"r²SCAN": 199.18, "RPBE": 199.13, "PBEsol": 199.13}, "shifts": [{"from": "free TiCl4's Cl bonded to Ti", "eV": {"r²SCAN": -4.13, "RPBE": -4.16, "PBEsol": -4.0}, "initial-state_part_in_r²SCAN_eV": -2.06, "final-state_part_in_r²SCAN_eV": -2.07}], "in_r²SCAN": {"bader_charge_without_and_with_the_hole_e": [-0.68, -0.06], "species'_gain_of_bader_electrons_with_the_hole": 0.62, "correction_for_the_hole's_images_already_included_eV": -0.02}}, {"line": "Ti 2p3/2", "atom": "Ti3", "which_is": "surface Ti bonded to 5 N, and to Cl of the species", "atoms_like_it_with_itself": 4, "bond_lengths_ang": {"N": [2.07, 2.11, 2.13, 2.14, 2.19], "species Cl": [2.5]}, "height_over_the_clean_face's_outermost_heavy_atom_ang": 0.0, "binding_energy_eV": {"r²SCAN": 454.88, "RPBE": 454.88, "PBEsol": 454.88}, "shifts": [{"from": "the substrate's own line", "eV": {"r²SCAN": 0.16, "RPBE": 0.13, "PBEsol": 0.12}, "initial-state_part_in_r²SCAN_eV": 0.21, "final-state_part_in_r²SCAN_eV": -0.05}], "in_r²SCAN": {"bader_charge_without_and_with_the_hole_e": [1.82, 1.45], "correction_for_the_hole's_images_already_included_eV": 0.0}}, {"line": "N 1s", "atom": "N4", "which_is": "surface N bonded to 5 Ti, and to Ti of the species", "atoms_like_it_with_itself": 1, "bond_lengths_ang": {"Ti": [2.05, 2.19, 2.19, 2.19, 2.19], "species Ti": [1.95]}, "height_over_the_clean_face's_outermost_heavy_atom_ang": 0.1, "binding_energy_eV": {"r²SCAN": 397.64, "RPBE": 397.61, "PBEsol": 397.82}, "shifts": [{"from": "the substrate's own line", "eV": {"r²SCAN": 0.42, "RPBE": 0.39, "PBEsol": 0.39}, "initial-state_part_in_r²SCAN_eV": 0.37, "final-state_part_in_r²SCAN_eV": 0.05}], "in_r²SCAN": {"bader_charge_without_and_with_the_hole_e": [-1.85, -1.55], "correction_for_the_hole's_images_already_included_eV": 0.0}}], "agreement_of_the_functionals": {"shifts_whose_sign_they_agree_on": 4, "shifts_whose_sign_they_disagree_on": 0, "other_shifts_within_0.1_eV_of_zero_in_one_or_more": 1, "their_mean_span": "0.17 eV, or 7% of the shifts' mean size"}, "clean_face's_top_atoms'_binding_energies_in_r²SCAN_eV": ["N bonded to 5 Ti, 0.0 Å deep: 396.83", "Ti bonded to 5 N, 0.2 Å deep: 454.80", "N bonded to 6 Ti, 2.2 Å deep: 397.44", "Ti bonded to 6 N, 2.2 Å deep: 454.55"], "structure": {"about": "In Å, with z along the outward normal. The atoms with lines are numbered, and the rest of the species and the slab's nearest atoms follow.", "cell_ang": [[10.77, 0.0, 0.0], [0.0, 10.77, 0.0], [0.0, 0.0, 19.0]], "atoms": ["Ti1 0.00 0.00 0.00", "Cl2 0.46 -2.30 0.44", "Ti3 0.42 -2.14 -2.06", "N4 0.00 0.00 -1.95", "Cl -2.30 -0.46 0.44", "Cl -0.46 2.30 0.44", "Cl 2.30 0.46 0.44", "Ti 0.00 0.00 -4.00", "N 0.84 -4.17 -2.10", "N 0.41 -2.06 -4.16", "N -1.67 -2.51 -2.10", "N 2.51 -1.67 -2.10", "Ti -2.14 -0.42 -2.06", "Ti -0.42 2.14 -2.06", "Ti 2.14 0.42 -2.06", "Ti 0.83 -4.12 -4.21", "Ti 2.92 -3.73 -2.20", "Ti -1.25 -4.57 -2.21", "Ti 2.46 -1.64 -4.21", "Ti -1.64 -2.46 -4.21", "N -2.51 1.67 -2.10", "N 1.67 2.51 -2.10", "N -2.06 -0.41 -4.16", "N -0.41 2.06 -4.16", "N 2.06 0.41 -4.17", "N -4.17 -0.84 -2.10", "N -0.84 -6.59 -2.10", "N 4.17 0.84 -2.10"]}, "run_times": ["the ground state of a slab in VASP, in PBEsol and then RPBE and then r²SCAN (109 atoms): 1,725 s on 16 vCPUs (Intel Xeon).", "a core hole of a slab in VASP, in PBEsol and then RPBE and then r²SCAN, 4 runs (109 atoms): 3,131 to 4,421 s each on 16 vCPUs (AMD EPYC)."]}